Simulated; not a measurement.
{"formula": "UNi2As2", "space_group": "P4/nmm", "property": "pair of antisites", "of": {"defect": "As and Ni on each other's sites", "charge": 0}, "method": {"name": "r²SCAN supercell, relaxed in a fixed cell", "program": "dft", "known_error": "It wasn't checked against measurement; in our tests larger cells changed it by up to 0.52 eV, and may change it by more where the two atoms aren't neighbours or leave their sites."}, "notes": ["Two nearby atoms of unlike elements, from among As, Ni and U, were exchanged in an antiferromagnetic supercell of 80 atoms that repeats every 11.8 Å, and all atoms were relaxed in the fixed cell.", "An element's sites are numbered in the order in which the structure lists them.", "The values leave out spin–orbit coupling.", "The remaining notes are on the crystal's structure and ground state.", "A real form can lie above another if it is made at high pressure or temperature. DFT can also misrank two forms, as r²SCAN puts rutile above anatase, and hcp Co above bcc.", "A partly filled 5f shell has several states in r²SCAN, and a calculation can end in one that is up to 0.1 eV per atom above the lowest, with another gap and another ranking of the magnetic orders. In our tests, r²SCAN's volumes for metals with moments on uranium ran from 4% too small to 7% too large.", "DFT can miss strong correlation in the 5f bands of uranium, so the real states at the Fermi level may be quite different.", "r²SCAN can give a metal moments that are too large, or that the real one lacks, and can choose the wrong order."], "caution": "Some of these results are doubtful; see the notes after them.", "values": {"energy_to_exchange_two_nearby_atoms_eV": 2.24}, "structure": {"origin_choice": 2, "cell": {"a": 4.195, "c": 9.189}, "sites": [["U", "2c", 0.25, 0.25, 0.2471], ["Ni", "2a", 0.75, 0.25, 0], ["Ni", "2c", 0.25, 0.25, 0.6167], ["As", "2b", 0.75, 0.25, 0.5], ["As", "2c", 0.25, 0.25, 0.8701]], "relaxed_in": "r²SCAN", "starting_structure": "a calculated one from the Materials Project"}, "ground_state": {"method": "r²SCAN", "program": "dft", "energy_above_hull_meV_per_atom": 24, "magnetic_order": "antiferromagnetic", "kind_of_order_is_decided_in_this_method": false}, "notes_on_the_results": {"notes": ["Those differ slightly, which adds to the error of any difference between the runs, and can by itself fail a check.", "The cheapest pair that stays exchanged is As1–Ni1 (4.59 Å), whose exchange takes 2.24 eV.", "The mean distance to the atoms that were nearest to each site goes from 2.36 to 2.47 Å with Ni on As1's site (4 Ni) and from 2.41 to 2.78 Å with As on Ni1's site (4 As, which end at 2.52 to 3.09 Å). Those atoms are each site's nearest before the swap, and needn't be so afterwards. The distances that shorten by 0.4 Å or more, to under 3.6 Å, are 2 As–Ni from 2.97 to 2.52 Å.", "It has a net moment of 0.13 μB.", "One U lies 6.7 Å away, about as far as the supercell reaches, yet its bond to one Ni, which is 4.2 Å from the defect, goes from 3.09 to 2.92 Å. So the distortion may be that of the defect and its copies together, and a lone one's may differ. A learned potential (PET-OMat) gave DFT its first guesses. It finds the crystal itself ready to distort, which may be its own error, so it didn't look for other minima, and one may be lower. Also relaxed: As1–Ni2 (2.36 Å), 0.04 eV higher; As1–U (3.13 Å), 1.20 eV higher; As2–Ni1 (4.82 Å), 2.08 eV higher; As2–Ni1 (4.86 Å), 2.09 eV higher; As2–Ni2 (4.80 Å), 2.91 eV higher; As2–Ni2 (5.36 Å), 2.98 eV higher; As2–Ni2 (5.38 Å), 3.00 eV higher. Part of that comparison is only on the relaxation's coarser k-points. The calculation didn't finish for Ni2–U (3.20 Å) and Ni2–U (3.23 Å), which might be lower. As2–Ni1 (2.41 Å) and As2–Ni2 (2.33 Å) don't count, since on relaxing one of the two atoms goes back to its own site. Further pairs were relaxed only with that potential, which puts As2–U (3.17 Å), As2–U (3.14 Å), As2–U (3.46 Å) and Ni2–U (3.40 Å) higher, though it can misrank them, but can't rule out Ni1–U (3.09 Å).", "The remaining notes are on the crystal's structure and ground state.", "The crystal lies 24 meV per atom above another structure of this formula, one built by analogy with a form of ThNi₂P₂, in space group Pnma.", "The ground state's moments on uranium are the spins alone, without the orbital moments that spin–orbit coupling brings. The real moments on uranium, and their order, may be quite different, and in many such metals they vanish.", "The magnetic order is undecided, since the lowest states are too close to rank with confidence.", "In its magnetic order, a distortion strains the crystal by up to 0.6%, which is averaged out in the structure that is given.", "Spin–orbit coupling takes the ground state's density of states at the Fermi level from 0.52 to 0.64 per eV per atom."]}, "run_times": {"this_property": ["The learned potential PET-OMat, relaxations of a supercell with an antisite pair, 2 runs (80 atoms): 58 s (5 defect positions) and 1.7 min (12 defect positions) on 16 vCPUs.", "r²SCAN relaxation in a fixed cell, 10 runs (80 atoms, 16 k-points, spin-polarised): from 14 min (5 steps) to 62 min (21 steps) on 16 vCPUs, summing to 4.6 h.", "r²SCAN single point, 13 runs (80 atoms, 16 k-points, spin-polarised): 5.3 to 19 min each on 16 vCPUs, summing to 2.1 h.", "r²SCAN single point, 6 runs (80 atoms, 5×5×5 k-mesh, spin-polarised): 24 min to 1.9 h each on 32 vCPUs, summing to 6.1 h.", "r²SCAN single point (20 atoms, 64 k-points, spin-polarised): 2.4 min on 4 vCPUs (AMD EPYC).", "r²SCAN single point, 5 runs (80 atoms, 16 k-points, spin-polarised): 40 min to 1.9 h each on 32 vCPUs, summing to 5.3 h.", "r²SCAN single point (20 atoms, 500 k-points, spin-polarised): 3.5 min on 16 vCPUs (AMD EPYC).", "r²SCAN relaxation in a fixed cell, with its SCF unconverged, 3 runs (80 atoms, 16 k-points, spin-polarised): 50 to 64 min each on 16 vCPUs (AMD EPYC), summing to 2.8 h.", "r²SCAN relaxation in a fixed cell, out of memory, 2 runs (80 atoms, 16 k-points, spin-polarised): 5 to 6 s each on 32 vCPUs (AMD EPYC).", "r²SCAN relaxation in a fixed cell, unfinished (80 atoms, 16 k-points, spin-polarised): 10 h on 16 vCPUs (AMD EPYC).", "r²SCAN relaxation in a fixed cell, 4 runs (80 atoms, 16 k-points, spin-polarised): from 2.0 h (7 steps) to 3.3 h (6 steps) on 16 vCPUs, summing to 11 h.", "r²SCAN single point, with its SCF unconverged, 5 runs (80 atoms, 16 k-points, spin-polarised): 30 to 94 min each on 16 vCPUs, summing to 4.6 h.", "Together these used 929 vCPU-hours.", "Its runs, timed or not, include those on the perfect crystal."]}}